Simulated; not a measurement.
{"formula": "PbZrO4", "space_group": "I4_1/a", "property": "band gap", "method": {"name": "HSE06, without phonons or spin–orbit coupling, but for the values that name the coupling", "program": "dft", "known_error": "In our tests on 150 semiconductors to which it gave 1 to 4 eV, HSE06 missed the measured gap by 0.3 eV on average, and was up to about 1 eV too narrow in ionic ones."}, "notes": ["The change that spin–orbit coupling makes to the gap is from HSE06 made self-consistent with it."], "values": {"band_gap_eV": 2.97, "gap_type": "direct", "valence_top_at": "Γ", "conduction_bottom_at": "Γ", "least_direct_gap_eV": 2.97, "band_gap_with_spin_orbit_eV": 3.0, "least_direct_gap_with_spin_orbit_eV": 3.0}, "structure": {"origin_choice": 2, "cell": {"a": 5.209, "c": 10.763}, "sites": [["Pb", "4a", 0, 0.25, 0.125], ["Zr", "4b", 0, 0.25, 0.625], ["O", "16f", 0.2166, 0.0267, 0.7816]], "relaxed_in": "r²SCAN", "starting_structure": "a calculated one from the Open Quantum Materials Database"}, "ground_state": {"method": "r²SCAN", "program": "dft", "energy_above_hull_meV_per_atom": 47, "band_gap_eV": 2.05, "band_gap_with_spin_orbit_eV": 2.07, "magnetic_order": "none"}, "run_times": {"this_property": ["HSE06 single point, 2 runs (12 atoms): 7 s (32 k-points) and 8 s (75 k-points) on 16 vCPUs (AMD EPYC).", "HSE06+SOC single point (12 atoms, 32 k-points): 36 s on 16 vCPUs (AMD EPYC).", "Together these used 14 vCPU-minutes."]}}